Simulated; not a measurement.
{"material": "amorphous Hf₀.₉Y₀.₁O₁.₉₅ on 4H-SiC", "family": "amorphous insulators on GaN and silicon carbide", "design": {"channel": "4H-SiC", "host": "Hf", "guest": "Y", "share": 0.1, "nitrogen": 0}, "what": "one periodic stack of amorphous Hf₀.₉Y₀.₁O₁.₉₅ and 4H-SiC(0001), with two interfaces", "formula": "Hf32Y4C120H24O82Si120", "method": "Quenched from the melt with the learned potential PET-MAD, and partly relaxed in r²SCAN with the channel's inner planes held. The barriers use this stack's line-up, HSE06 edges for the channel, and dielectric-dependent PBE0 edges for the vibrating glass. The channel is two mirrored halves, whose backs are capped with hydrogen and face each other across a gap.", "check_against_measurements": {"summary": "Barriers for holes were compared with 18 photoemission values from three groups, mostly of simple oxides on GaN. A change of insulator within one group's values was 0.63 eV off, against 1.03 eV for predicting no change, but among the metal oxides alone it was hardly better than predicting no change. Barriers for electrons failed the same check (1.6 eV off, no better than no change), and oxynitrides, the interface's own dipole and the other properties are unchecked.", "properties": {"barrier for holes": {"bar": "missed, with an error in a change of 0.63 eV, where 0.5 was allowed and predicting no change gives 1.03", "least_change_taken_as_resolved": "0.65 eV"}}, "failed": {"barrier for electrons": "an error in a change of 1.63 eV, against a bar of 0.50 and 1.60 for predicting no change"}}, "known_limit": "Against 12 measured cases on GaN and SiC, ten of this method's conduction edges were within about 0.8 eV, as often high as low. MgO's was about 3 eV too low, and that of an oxide of Al and Ti 1.5 eV too high. So a change in the barrier for electrons between insulators was no better than predicting none.", "caveats": ["By our own rule, a cell is partly crystallised if its cations' strongest Bragg peak is over half a perfect crystal's. Glassy ones have 0.15 to 0.4 of it, and some lie between.", "The hybrid's gaps of these glasses can miss those of real films by about 2 eV either way. Silica's is 9.9 eV against a measured 8.9 (Afanas'ev and Stesmans, 2000), and MgO's barriers on GaN are 2.3 eV for holes and 0.1 for electrons, against a measured 1.2 and 2.8 (Supardan and colleagues, 2019)."], "against_photoemission": "This very pair wasn't compared. In the check's HfO₂ on 4H-SiC, the insulator's conduction edge over the channel's valence edge is 0.23 eV above one group's measured value, and the barrier for holes is 0.57 eV above one group's measured value. This design may miss by another amount.", "quench_ps": 13.8, "partly_crystallised": false, "strongest_bragg_peak_of_the_cations": 0.227, "barriers_ev": {"electrons": 0.745, "holes": 2.285}, "r2scan_gap_at_one_k_point_ev": 3.058, "largest_force_left_ev_angstrom": 0.033, "structure_from_learned_potential": {"lattice_angstrom": [[9.228, 5.328, 0.0], [-9.228, 5.328, 0.0], [0.0, 0.0, 45.062]], "sites_fractional": [["Si", 0.9998, 0.5006, 0.6093], ["Si", 0.172, 0.8358, 0.6093], ["Si", 0.0006, 0.9953, 0.6086], ["Si", 0.169, 0.3317, 0.6079], ["Si", 0.3318, 0.6627, 0.6079], ["Si", 0.3341, 0.1691, 0.6078], ["Si", 0.5014, 0.5001, 0.6081], ["Si", 0.6655, 0.83, 0.6083], ["Si", 0.5044, 0.9963, 0.607], ["Si", 0.6686, 0.3327, 0.6086], ["Si", 0.8352, 0.6671, 0.6085], ["Si", 0.8319, 0.1633, 0.6082], ["C", 0.1662, 0.6667, 0.5947], ["C", 0.3369, 0.0016, 0.595], ["C", 0.1654, 0.1639, 0.5941], ["C", 0.3335, 0.4979, 0.594], ["C", 0.4993, 0.8285, 0.5937], ["C", 0.5021, 0.3334, 0.5944], ["C", 0.6681, 0.666, 0.5944], ["C", 0.8342, 0.9978, 0.5948], ["C", 0.6685, 0.166, 0.594], ["C", 0.8343, 0.4997, 0.5947], ["C", 0.0041, 0.8328, 0.5947], ["C", 0.0003, 0.3328, 0.5956], ["Si", 0.1661, 0.6667, 0.5526], ["Si", 0.3336, 0.0001, 0.5526], ["Si", 0.1662, 0.166, 0.5522], ["Si", 0.3333, 0.4996, 0.5522], ["Si", 0.4997, 0.8322, 0.5521], ["Si", 0.5005, 0.3334, 0.5524], ["Si", 0.6668, 0.6665, 0.5525], ["Si", 0.8335, 0.9996, 0.5525], ["Si", 0.6671, 0.1667, 0.5522], ["Si", 0.8335, 0.5, 0.5526], ["Si", 0.001, 0.8333, 0.5526], ["Si", 1.0, 0.3334, 0.5528], ["C", 0.1667, 0.5, 0.5384], ["C", 0.3333, 0.8333, 0.5384], ["C", 0.1667, 1.0, 0.5384], ["C", 0.3333, 0.3333, 0.5384], ["C", 0.5, 0.6667, 0.5384], ["C", 0.5, 0.1667, 0.5384], ["C", 0.6667, 0.5, 0.5384], ["C", 0.8333, 0.8333, 0.5384], ["C", 0.6667, 1.0, 0.5384], ["C", 0.8333, 0.3333, 0.5384], ["C", 0.0, 0.6667, 0.5384], ["C", 0.0, 0.1667, 0.5384], ["Si", 0.1667, 0.5, 0.4964], ["Si", 0.3333, 0.8333, 0.4964], ["Si", 0.1667, 1.0, 0.4964], ["Si", 0.3333, 0.3333, 0.4964], ["Si", 0.5, 0.6667, 0.4964], ["Si", 0.5, 0.1667, 0.4964], ["Si", 0.6667, 0.5, 0.4964], ["Si", 0.8333, 0.8333, 0.4964], ["Si", 0.6667, 1.0, 0.4964], ["Si", 0.8333, 0.3333, 0.4964], ["Si", 0.0, 0.6667, 0.4964], ["Si", 0.0, 0.1667, 0.4964], ["C", 0.1667, 0.6667, 0.4824], ["C", 0.3333, 0.0, 0.4824], ["C", 0.1667, 0.1667, 0.4824], ["C", 0.3333, 0.5, 0.4824], ["C", 0.5, 0.8333, 0.4824], ["C", 0.5, 0.3333, 0.4824], ["C", 0.6667, 0.6667, 0.4824], ["C", 0.8333, 0.0, 0.4824], ["C", 0.6667, 0.1667, 0.4824], ["C", 0.8333, 0.5, 0.4824], ["C", 0.0, 0.8333, 0.4824], ["C", 0.0, 0.3333, 0.4824], ["Si", 0.1667, 0.6667, 0.4405], ["Si", 0.3333, 0.0, 0.4405], ["Si", 0.1667, 0.1667, 0.4405], ["Si", 0.3333, 0.5, 0.4405], ["Si", 0.5, 0.8333, 0.4405], ["Si", 0.5, 0.3333, 0.4405], ["Si", 0.6667, 0.6667, 0.4405], ["Si", 0.8333, 0.0, 0.4405], ["Si", 0.6667, 0.1667, 0.4405], ["Si", 0.8333, 0.5, 0.4405], ["Si", 0.0, 0.8333, 0.4405], ["Si", 0.0, 0.3333, 0.4405], ["C", 1.0, 0.5, 0.4267], ["C", 0.1667, 0.8333, 0.4267], ["C", 0.0, 0.0, 0.4267], ["C", 0.1667, 0.3333, 0.4267], ["C", 0.3333, 0.6667, 0.4267], ["C", 0.3333, 0.1667, 0.4267], ["C", 0.5, 0.5, 0.4267], ["C", 0.6667, 0.8333, 0.4267], ["C", 0.5, 1.0, 0.4267], ["C", 0.6667, 0.3333, 0.4267], ["C", 0.8333, 0.6667, 0.4267], ["C", 0.8333, 0.1667, 0.4267], ["Si", 1.0, 0.5, 0.3846], ["Si", 0.1667, 0.8333, 0.3846], ["Si", 0.0, 0.0, 0.3846], ["Si", 0.1667, 0.3333, 0.3846], ["Si", 0.3333, 0.6667, 0.3846], ["Si", 0.3333, 0.1667, 0.3846], ["Si", 0.5, 0.5, 0.3846], ["Si", 0.6667, 0.8333, 0.3846], ["Si", 0.5, 1.0, 0.3846], ["Si", 0.6667, 0.3333, 0.3846], ["Si", 0.8333, 0.6667, 0.3846], ["Si", 0.8333, 0.1667, 0.3846], ["C", 0.1667, 0.6667, 0.3706], ["C", 0.3333, 0.0, 0.3706], ["C", 0.1667, 0.1667, 0.3706], ["C", 0.3333, 0.5, 0.3706], ["C", 0.5, 0.8333, 0.3706], ["C", 0.5, 0.3333, 0.3706], ["C", 0.6667, 0.6667, 0.3706], ["C", 0.8333, 0.0, 0.3706], ["C", 0.6667, 0.1667, 0.3706], ["C", 0.8333, 0.5, 0.3706], ["C", 0.0, 0.8333, 0.3706], ["C", 0.0, 0.3333, 0.3706], ["H", 0.1667, 0.6667, 0.3469], ["H", 0.3333, 0.0, 0.3469], ["H", 0.1667, 0.1667, 0.3469], ["H", 0.3333, 0.5, 0.3469], ["H", 0.5, 0.8333, 0.3469], ["H", 0.5, 0.3333, 0.3469], ["H", 0.6667, 0.6667, 0.3469], ["H", 0.8333, 0.0, 0.3469], ["H", 0.6667, 0.1667, 0.3469], ["H", 0.8333, 0.5, 0.3469], ["H", 0.0, 0.8333, 0.3469], ["H", 0.0, 0.3333, 0.3469], ["Si", 0.9995, 0.5042, 0.9996], ["Si", 0.1683, 0.8432, 0.9994], ["Si", 0.0005, 0.007, 0.9978], ["Si", 0.1661, 0.3396, 0.9989], ["Si", 0.3339, 0.6711, 0.9998], ["Si", 0.3334, 0.1716, 0.0004], ["Si", 0.499, 0.5055, 0.0003], ["Si", 0.6641, 0.8348, 0.9993], ["Si", 0.4996, 0.0057, 0.0008], ["Si", 0.6656, 0.3392, 0.0016], ["Si", 0.8335, 0.6714, 0.0004], ["Si", 0.8289, 0.1731, 0.9985], ["C", 0.1666, 0.6722, 0.0127], ["C", 0.3334, 0.006, 0.0146], ["C", 0.166, 0.1717, 0.013], ["C", 0.3325, 0.5047, 0.0138], ["C", 0.4992, 0.8367, 0.0139], ["C", 0.4987, 0.3382, 0.0142], ["C", 0.6661, 0.6701, 0.0141], ["C", 0.8322, 0.005, 0.0118], ["C", 0.6658, 0.172, 0.0143], ["C", 0.8342, 0.5044, 0.0142], ["C", 0.0003, 0.8402, 0.0131], ["C", 0.9981, 0.3365, 0.0133], ["Si", 0.1667, 0.6676, 0.0554], ["Si", 0.3332, 0.001, 0.0561], ["Si", 0.1662, 0.1673, 0.0554], ["Si", 0.3331, 0.5008, 0.0557], ["Si", 0.4997, 0.8335, 0.0558], ["Si", 0.4995, 0.334, 0.0561], ["Si", 0.6665, 0.6673, 0.0559], ["Si", 0.8334, 0.001, 0.0549], ["Si", 0.6668, 0.1675, 0.056], ["Si", 0.8338, 0.5007, 0.056], ["Si", 0.0003, 0.835, 0.0554], ["Si", 0.9995, 0.3336, 0.0554], ["C", 0.1667, 0.5, 0.0697], ["C", 0.3333, 0.8333, 0.0697], ["C", 0.1667, 1.0, 0.0697], ["C", 0.3333, 0.3333, 0.0697], ["C", 0.5, 0.6667, 0.0697], ["C", 0.5, 0.1667, 0.0697], ["C", 0.6667, 0.5, 0.0697], ["C", 0.8333, 0.8333, 0.0697], ["C", 0.6667, 1.0, 0.0697], ["C", 0.8333, 0.3333, 0.0697], ["C", 0.0, 0.6667, 0.0697], ["C", 0.0, 0.1667, 0.0697], ["Si", 0.1667, 0.5, 0.1117], ["Si", 0.3333, 0.8333, 0.1117], ["Si", 0.1667, 1.0, 0.1117], ["Si", 0.3333, 0.3333, 0.1117], ["Si", 0.5, 0.6667, 0.1117], ["Si", 0.5, 0.1667, 0.1117], ["Si", 0.6667, 0.5, 0.1117], ["Si", 0.8333, 0.8333, 0.1117], ["Si", 0.6667, 1.0, 0.1117], ["Si", 0.8333, 0.3333, 0.1117], ["Si", 0.0, 0.6667, 0.1117], ["Si", 0.0, 0.1667, 0.1117], ["C", 0.1667, 0.6667, 0.1257], ["C", 0.3333, 0.0, 0.1257], ["C", 0.1667, 0.1667, 0.1257], ["C", 0.3333, 0.5, 0.1257], ["C", 0.5, 0.8333, 0.1257], ["C", 0.5, 0.3333, 0.1257], ["C", 0.6667, 0.6667, 0.1257], ["C", 0.8333, 0.0, 0.1257], ["C", 0.6667, 0.1667, 0.1257], ["C", 0.8333, 0.5, 0.1257], ["C", 0.0, 0.8333, 0.1257], ["C", 0.0, 0.3333, 0.1257], ["Si", 0.1667, 0.6667, 0.1676], ["Si", 0.3333, 0.0, 0.1676], ["Si", 0.1667, 0.1667, 0.1676], ["Si", 0.3333, 0.5, 0.1676], ["Si", 0.5, 0.8333, 0.1676], ["Si", 0.5, 0.3333, 0.1676], ["Si", 0.6667, 0.6667, 0.1676], ["Si", 0.8333, 0.0, 0.1676], ["Si", 0.6667, 0.1667, 0.1676], ["Si", 0.8333, 0.5, 0.1676], ["Si", 0.0, 0.8333, 0.1676], ["Si", 0.0, 0.3333, 0.1676], ["C", 1.0, 0.5, 0.1815], ["C", 0.1667, 0.8333, 0.1815], ["C", 0.0, 0.0, 0.1815], ["C", 0.1667, 0.3333, 0.1815], ["C", 0.3333, 0.6667, 0.1815], ["C", 0.3333, 0.1667, 0.1815], ["C", 0.5, 0.5, 0.1815], ["C", 0.6667, 0.8333, 0.1815], ["C", 0.5, 1.0, 0.1815], ["C", 0.6667, 0.3333, 0.1815], ["C", 0.8333, 0.6667, 0.1815], ["C", 0.8333, 0.1667, 0.1815], ["Si", 1.0, 0.5, 0.2235], ["Si", 0.1667, 0.8333, 0.2235], ["Si", 0.0, 0.0, 0.2235], ["Si", 0.1667, 0.3333, 0.2235], ["Si", 0.3333, 0.6667, 0.2235], ["Si", 0.3333, 0.1667, 0.2235], ["Si", 0.5, 0.5, 0.2235], ["Si", 0.6667, 0.8333, 0.2235], ["Si", 0.5, 1.0, 0.2235], ["Si", 0.6667, 0.3333, 0.2235], ["Si", 0.8333, 0.6667, 0.2235], ["Si", 0.8333, 0.1667, 0.2235], ["C", 0.1667, 0.6667, 0.2375], ["C", 0.3333, 0.0, 0.2375], ["C", 0.1667, 0.1667, 0.2375], ["C", 0.3333, 0.5, 0.2375], ["C", 0.5, 0.8333, 0.2375], ["C", 0.5, 0.3333, 0.2375], ["C", 0.6667, 0.6667, 0.2375], ["C", 0.8333, 0.0, 0.2375], ["C", 0.6667, 0.1667, 0.2375], ["C", 0.8333, 0.5, 0.2375], ["C", 0.0, 0.8333, 0.2375], ["C", 0.0, 0.3333, 0.2375], ["H", 0.1667, 0.6667, 0.2612], ["H", 0.3333, 0.0, 0.2612], ["H", 0.1667, 0.1667, 0.2612], ["H", 0.3333, 0.5, 0.2612], ["H", 0.5, 0.8333, 0.2612], ["H", 0.5, 0.3333, 0.2612], ["H", 0.6667, 0.6667, 0.2612], ["H", 0.8333, 0.0, 0.2612], ["H", 0.6667, 0.1667, 0.2612], ["H", 0.8333, 0.5, 0.2612], ["H", 0.0, 0.8333, 0.2612], ["H", 0.0, 0.3333, 0.2612], ["O", 0.4395, 0.7198, 0.8215], ["Hf", 0.5515, 0.6402, 0.7283], ["Hf", 0.8938, 0.7953, 0.681], ["Hf", 0.1495, 0.804, 0.88], ["O", 0.4052, 0.6877, 0.7551], ["O", 0.9125, 0.5985, 0.776], ["O", 0.0334, 0.0891, 0.9015], ["O", 0.7359, 0.7441, 0.7594], ["O", 0.7704, 0.3867, 0.7199], ["O", 0.3244, 0.9526, 0.7919], ["Hf", 0.1757, 0.6684, 0.6707], ["Hf", 0.8259, 0.3678, 0.9338], ["Y", 0.5415, 0.0879, 0.8773], ["O", 0.3384, 0.1811, 0.9633], ["O", 0.527, 0.2754, 0.851], ["O", 0.0105, 0.0206, 0.9609], ["O", 0.5676, 0.4649, 0.7425], ["O", 0.364, 0.4927, 0.707], ["O", 0.661, 0.8334, 0.6445], ["Hf", 0.6991, 0.5488, 0.7786], ["O", 0.8634, 0.5347, 0.9076], ["O", 0.0978, 0.6848, 0.8414], ["O", 0.1928, 0.7852, 0.7465], ["O", 0.8917, 0.2951, 0.8055], ["O", 0.8347, 0.6708, 0.9646], ["Hf", 0.3004, 0.7964, 0.8204], ["O", 0.1706, 0.6, 0.7982], ["O", 0.9373, 0.1677, 0.7388], ["O", 0.0505, 0.021, 0.7746], ["O", 0.3691, 0.1838, 0.7657], ["O", 0.8292, 0.157, 0.6455], ["Hf", 0.8099, 0.2167, 0.7637], ["O", 0.3142, 0.6518, 0.644], ["O", 0.4964, 0.5043, 0.9637], ["O", 0.1578, 0.5697, 0.71], ["Y", 0.8387, 0.0632, 0.9237], ["O", 0.9957, 0.4991, 0.9628], ["O", 0.6107, 0.8659, 0.7213], ["Hf", 0.1998, 0.9787, 0.7533], ["O", 0.0021, 0.5066, 0.6465], ["O", 0.6207, 0.5454, 0.9146], ["O", 0.753, 0.0964, 0.8754], ["O", 0.0166, 0.9067, 0.7239], ["O", 0.8144, 0.1837, 0.962], ["O", 0.0408, 0.8565, 0.9121], ["Y", 0.3995, 0.0567, 0.6731], ["Hf", 0.7849, 0.0895, 0.8303], ["Hf", 0.1306, 0.3721, 0.7253], ["O", 0.7383, 0.5824, 0.8228], ["O", 0.4709, 0.2783, 0.6947], ["Hf", 0.3596, 0.3573, 0.6741], ["O", 0.3322, 0.2479, 0.9087], ["O", 0.1687, 0.3551, 0.963], ["O", 0.5171, 0.5527, 0.7949], ["O", 0.7886, 0.0355, 0.7837], ["O", 0.8464, 0.9763, 0.693], ["O", 0.4944, 0.0039, 0.9651], ["Hf", 0.8732, 0.9549, 0.7454], ["O", 0.5842, 0.0778, 0.8255], ["Hf", 0.0088, 0.5992, 0.7349], ["O", 0.1725, 0.3178, 0.6446], ["Hf", 0.9372, 0.9356, 0.8681], ["Hf", 0.1678, 0.4919, 0.9318], ["O", 0.8413, 0.4276, 0.8498], ["Y", 0.3382, 0.3192, 0.8621], ["O", 0.19, 0.8439, 0.6467], ["O", 0.7575, 0.8349, 0.9095], ["O", 0.5906, 0.0936, 0.7514], ["O", 0.8437, 0.7095, 0.8721], ["O", 0.1851, 0.8661, 0.9634], ["O", 0.2922, 0.1777, 0.8213], ["Hf", 0.4314, 0.8796, 0.7364], ["Hf", 0.9581, 0.5131, 0.8141], ["O", 0.6634, 0.347, 0.9648], ["Hf", 0.3473, 0.8579, 0.9373], ["Hf", 0.7974, 0.3257, 0.6788], ["Hf", 0.7148, 0.4863, 0.8684], ["O", 0.973, 0.3124, 0.6908], ["O", 0.6281, 0.2839, 0.9092], ["Hf", 0.5383, 0.6938, 0.928], ["O", 0.6789, 0.3311, 0.6447], ["O", 0.3594, 0.0326, 0.7223], ["Hf", 0.538, 0.2563, 0.7355], ["O", 0.6462, 0.3285, 0.782], ["O", 0.998, 0.9888, 0.6457], ["O", 0.3471, 0.8884, 0.8598], ["O", 0.9942, 0.4181, 0.7519], ["O", 0.1645, 0.2249, 0.6994], ["O", 0.9744, 0.333, 0.9151], ["O", 0.241, 0.3941, 0.8257], ["Hf", 0.8395, 0.7021, 0.9219], ["O", 0.1863, 0.6832, 0.9125], ["O", 0.4904, 0.4931, 0.644], ["Hf", 0.6069, 0.6776, 0.8319], ["Hf", 0.1738, 0.0582, 0.9297], ["O", 0.2058, 0.3517, 0.7669], ["Hf", 0.9988, 0.1554, 0.6708], ["Hf", 0.6304, 0.9386, 0.6773], ["O", 0.1158, 0.9479, 0.8569], ["Hf", 0.138, 0.1983, 0.803], ["O", 0.3301, 0.1769, 0.6443], ["O", 0.9932, 0.6757, 0.694], ["O", 0.5301, 0.5302, 0.862], ["O", 0.6412, 0.1281, 0.6907], ["O", 0.7543, 0.8834, 0.8399], ["O", 0.334, 0.6729, 0.9622], ["Hf", 0.5041, 0.3497, 0.9359], ["O", 0.6544, 0.8228, 0.9633], ["O", 0.3954, 0.8426, 0.692], ["O", 0.9948, 0.1177, 0.8365], ["O", 0.8432, 0.681, 0.6442], ["Hf", 0.4733, 0.1725, 0.807], ["O", 0.7032, 0.6854, 0.6982], ["O", 0.347, 0.5332, 0.9115], ["Hf", 0.319, 0.538, 0.7911], ["O", 0.3162, 0.988, 0.9093], ["O", 0.5157, 0.9889, 0.643], ["O", 0.5114, 0.8593, 0.9139]]}, "structure_after_r2scan": {"lattice_angstrom": [[9.228, 5.328, 0.0], [-9.228, 5.328, 0.0], [0.0, 0.0, 45.062]], "sites_fractional": [["Si", 0.9991, 0.4969, 0.6095], ["Si", 0.1708, 0.8322, 0.6093], ["Si", 0.0007, 0.9926, 0.6081], ["Si", 0.1685, 0.3286, 0.608], ["Si", 0.3311, 0.6598, 0.6078], ["Si", 0.3336, 0.1658, 0.6077], ["Si", 0.5006, 0.4969, 0.6083], ["Si", 0.6647, 0.8271, 0.6078], ["Si", 0.5039, 0.9939, 0.607], ["Si", 0.6679, 0.3299, 0.6085], ["Si", 0.8348, 0.6645, 0.6084], ["Si", 0.8313, 0.1606, 0.6081], ["C", 0.1653, 0.6636, 0.5948], ["C", 0.3362, 0.9986, 0.595], ["C", 0.1656, 0.1617, 0.594], ["C", 0.3331, 0.4954, 0.5941], ["C", 0.4986, 0.8264, 0.5936], ["C", 0.5016, 0.3308, 0.5944], ["C", 0.6674, 0.663, 0.5944], ["C", 0.8338, 0.9956, 0.5947], ["C", 0.6679, 0.1635, 0.594], ["C", 0.8339, 0.4972, 0.5948], ["C", 0.0033, 0.8299, 0.5945], ["C", 0.0, 0.33, 0.5956], ["Si", 0.1658, 0.6661, 0.5526], ["Si", 0.3336, 0.9997, 0.5526], ["Si", 0.1663, 0.1657, 0.5522], ["Si", 0.3332, 0.4991, 0.5523], ["Si", 0.4995, 0.8317, 0.5521], ["Si", 0.5005, 0.333, 0.5525], ["Si", 0.6665, 0.6658, 0.5525], ["Si", 0.8334, 0.9993, 0.5525], ["Si", 0.667, 0.1663, 0.5522], ["Si", 0.8336, 0.4996, 0.5527], ["Si", 0.0009, 0.8328, 0.5525], ["Si", 0.9999, 0.3329, 0.5528], ["C", 0.1667, 0.5, 0.5384], ["C", 0.3333, 0.8333, 0.5384], ["C", 0.1667, 1.0, 0.5384], ["C", 0.3333, 0.3333, 0.5384], ["C", 0.5, 0.6667, 0.5384], ["C", 0.5, 0.1667, 0.5384], ["C", 0.6667, 0.5, 0.5384], ["C", 0.8333, 0.8333, 0.5384], ["C", 0.6667, 1.0, 0.5384], ["C", 0.8333, 0.3333, 0.5384], ["C", 0.0, 0.6667, 0.5384], ["C", 0.0, 0.1667, 0.5384], ["Si", 0.1667, 0.5, 0.4964], ["Si", 0.3333, 0.8333, 0.4964], ["Si", 0.1667, 1.0, 0.4964], ["Si", 0.3333, 0.3333, 0.4964], ["Si", 0.5, 0.6667, 0.4964], ["Si", 0.5, 0.1667, 0.4964], ["Si", 0.6667, 0.5, 0.4964], ["Si", 0.8333, 0.8333, 0.4964], ["Si", 0.6667, 1.0, 0.4964], ["Si", 0.8333, 0.3333, 0.4964], ["Si", 0.0, 0.6667, 0.4964], ["Si", 0.0, 0.1667, 0.4964], ["C", 0.1667, 0.6667, 0.4824], ["C", 0.3333, 0.0, 0.4824], ["C", 0.1667, 0.1667, 0.4824], ["C", 0.3333, 0.5, 0.4824], ["C", 0.5, 0.8333, 0.4824], ["C", 0.5, 0.3333, 0.4824], ["C", 0.6667, 0.6667, 0.4824], ["C", 0.8333, 0.0, 0.4824], ["C", 0.6667, 0.1667, 0.4824], ["C", 0.8333, 0.5, 0.4824], ["C", 0.0, 0.8333, 0.4824], ["C", 0.0, 0.3333, 0.4824], ["Si", 0.1667, 0.6667, 0.4405], ["Si", 0.3333, 0.0, 0.4405], ["Si", 0.1667, 0.1667, 0.4405], ["Si", 0.3333, 0.5, 0.4405], ["Si", 0.5, 0.8333, 0.4405], ["Si", 0.5, 0.3333, 0.4405], ["Si", 0.6667, 0.6667, 0.4405], ["Si", 0.8333, 0.0, 0.4405], ["Si", 0.6667, 0.1667, 0.4405], ["Si", 0.8333, 0.5, 0.4405], ["Si", 0.0, 0.8333, 0.4405], ["Si", 0.0, 0.3333, 0.4405], ["C", 1.0, 0.5, 0.4267], ["C", 0.1667, 0.8333, 0.4267], ["C", 0.0, 0.0, 0.4267], ["C", 0.1667, 0.3333, 0.4267], ["C", 0.3333, 0.6667, 0.4267], ["C", 0.3333, 0.1667, 0.4267], ["C", 0.5, 0.5, 0.4267], ["C", 0.6667, 0.8333, 0.4267], ["C", 0.5, 1.0, 0.4267], ["C", 0.6667, 0.3333, 0.4267], ["C", 0.8333, 0.6667, 0.4267], ["C", 0.8333, 0.1667, 0.4267], ["Si", 1.0, 0.5, 0.3846], ["Si", 0.1667, 0.8333, 0.3846], ["Si", 0.0, 0.0, 0.3846], ["Si", 0.1667, 0.3333, 0.3846], ["Si", 0.3333, 0.6667, 0.3846], ["Si", 0.3333, 0.1667, 0.3846], ["Si", 0.5, 0.5, 0.3846], ["Si", 0.6667, 0.8333, 0.3846], ["Si", 0.5, 1.0, 0.3846], ["Si", 0.6667, 0.3333, 0.3846], ["Si", 0.8333, 0.6667, 0.3846], ["Si", 0.8333, 0.1667, 0.3846], ["C", 0.1667, 0.6667, 0.3706], ["C", 0.3333, 0.0, 0.3706], ["C", 0.1667, 0.1667, 0.3706], ["C", 0.3333, 0.5, 0.3706], ["C", 0.5, 0.8333, 0.3706], ["C", 0.5, 0.3333, 0.3706], ["C", 0.6667, 0.6667, 0.3706], ["C", 0.8333, 0.0, 0.3706], ["C", 0.6667, 0.1667, 0.3706], ["C", 0.8333, 0.5, 0.3706], ["C", 0.0, 0.8333, 0.3706], ["C", 0.0, 0.3333, 0.3706], ["H", 0.1667, 0.6667, 0.3469], ["H", 0.3333, 0.0, 0.3469], ["H", 0.1667, 0.1667, 0.3469], ["H", 0.3333, 0.5, 0.3469], ["H", 0.5, 0.8333, 0.3469], ["H", 0.5, 0.3333, 0.3469], ["H", 0.6667, 0.6667, 0.3469], ["H", 0.8333, 0.0, 0.3469], ["H", 0.6667, 0.1667, 0.3469], ["H", 0.8333, 0.5, 0.3469], ["H", 0.0, 0.8333, 0.3469], ["H", 0.0, 0.3333, 0.3469], ["Si", 0.9987, 0.5024, 0.9996], ["Si", 0.1676, 0.8421, 0.9993], ["Si", 0.0004, 0.0053, 0.9981], ["Si", 0.1659, 0.3378, 0.9994], ["Si", 0.3332, 0.6693, 0.0003], ["Si", 0.3331, 0.1699, 0.0007], ["Si", 0.4984, 0.5038, 0.0005], ["Si", 0.6637, 0.8337, 0.9995], ["Si", 0.4992, 0.0039, 0.0009], ["Si", 0.6653, 0.3373, 0.0015], ["Si", 0.8331, 0.6701, 0.0004], ["Si", 0.8289, 0.1713, 0.9989], ["C", 0.1658, 0.6711, 0.0126], ["C", 0.3331, 0.0043, 0.0146], ["C", 0.1658, 0.1702, 0.0132], ["C", 0.3323, 0.5033, 0.0141], ["C", 0.499, 0.8355, 0.0141], ["C", 0.4988, 0.3368, 0.0142], ["C", 0.6661, 0.669, 0.0141], ["C", 0.8322, 0.0037, 0.0119], ["C", 0.6654, 0.1704, 0.0143], ["C", 0.8336, 0.5032, 0.014], ["C", 0.9999, 0.8386, 0.0131], ["C", 0.998, 0.3354, 0.0135], ["Si", 0.1664, 0.6675, 0.0554], ["Si", 0.333, 0.0006, 0.056], ["Si", 0.1661, 0.1669, 0.0554], ["Si", 0.3331, 0.5006, 0.0559], ["Si", 0.4997, 0.8332, 0.0558], ["Si", 0.4996, 0.3337, 0.0561], ["Si", 0.6664, 0.667, 0.0558], ["Si", 0.8334, 0.0007, 0.055], ["Si", 0.6666, 0.1672, 0.056], ["Si", 0.8336, 0.5004, 0.0559], ["Si", 0.0002, 0.8347, 0.0554], ["Si", 0.9994, 0.3333, 0.0555], ["C", 0.1667, 0.5, 0.0697], ["C", 0.3333, 0.8333, 0.0697], ["C", 0.1667, 1.0, 0.0697], ["C", 0.3333, 0.3333, 0.0697], ["C", 0.5, 0.6667, 0.0697], ["C", 0.5, 0.1667, 0.0697], ["C", 0.6667, 0.5, 0.0697], ["C", 0.8333, 0.8333, 0.0697], ["C", 0.6667, 1.0, 0.0697], ["C", 0.8333, 0.3333, 0.0697], ["C", 0.0, 0.6667, 0.0697], ["C", 0.0, 0.1667, 0.0697], ["Si", 0.1667, 0.5, 0.1117], ["Si", 0.3333, 0.8333, 0.1117], ["Si", 0.1667, 1.0, 0.1117], ["Si", 0.3333, 0.3333, 0.1117], ["Si", 0.5, 0.6667, 0.1117], ["Si", 0.5, 0.1667, 0.1117], ["Si", 0.6667, 0.5, 0.1117], ["Si", 0.8333, 0.8333, 0.1117], ["Si", 0.6667, 1.0, 0.1117], ["Si", 0.8333, 0.3333, 0.1117], ["Si", 0.0, 0.6667, 0.1117], ["Si", 0.0, 0.1667, 0.1117], ["C", 0.1667, 0.6667, 0.1257], ["C", 0.3333, 0.0, 0.1257], ["C", 0.1667, 0.1667, 0.1257], ["C", 0.3333, 0.5, 0.1257], ["C", 0.5, 0.8333, 0.1257], ["C", 0.5, 0.3333, 0.1257], ["C", 0.6667, 0.6667, 0.1257], ["C", 0.8333, 0.0, 0.1257], ["C", 0.6667, 0.1667, 0.1257], ["C", 0.8333, 0.5, 0.1257], ["C", 0.0, 0.8333, 0.1257], ["C", 0.0, 0.3333, 0.1257], ["Si", 0.1667, 0.6667, 0.1676], ["Si", 0.3333, 0.0, 0.1676], ["Si", 0.1667, 0.1667, 0.1676], ["Si", 0.3333, 0.5, 0.1676], ["Si", 0.5, 0.8333, 0.1676], ["Si", 0.5, 0.3333, 0.1676], ["Si", 0.6667, 0.6667, 0.1676], ["Si", 0.8333, 0.0, 0.1676], ["Si", 0.6667, 0.1667, 0.1676], ["Si", 0.8333, 0.5, 0.1676], ["Si", 0.0, 0.8333, 0.1676], ["Si", 0.0, 0.3333, 0.1676], ["C", 1.0, 0.5, 0.1815], ["C", 0.1667, 0.8333, 0.1815], ["C", 0.0, 0.0, 0.1815], ["C", 0.1667, 0.3333, 0.1815], ["C", 0.3333, 0.6667, 0.1815], ["C", 0.3333, 0.1667, 0.1815], ["C", 0.5, 0.5, 0.1815], ["C", 0.6667, 0.8333, 0.1815], ["C", 0.5, 1.0, 0.1815], ["C", 0.6667, 0.3333, 0.1815], ["C", 0.8333, 0.6667, 0.1815], ["C", 0.8333, 0.1667, 0.1815], ["Si", 1.0, 0.5, 0.2235], ["Si", 0.1667, 0.8333, 0.2235], ["Si", 0.0, 0.0, 0.2235], ["Si", 0.1667, 0.3333, 0.2235], ["Si", 0.3333, 0.6667, 0.2235], ["Si", 0.3333, 0.1667, 0.2235], ["Si", 0.5, 0.5, 0.2235], ["Si", 0.6667, 0.8333, 0.2235], ["Si", 0.5, 1.0, 0.2235], ["Si", 0.6667, 0.3333, 0.2235], ["Si", 0.8333, 0.6667, 0.2235], ["Si", 0.8333, 0.1667, 0.2235], ["C", 0.1667, 0.6667, 0.2375], ["C", 0.3333, 0.0, 0.2375], ["C", 0.1667, 0.1667, 0.2375], ["C", 0.3333, 0.5, 0.2375], ["C", 0.5, 0.8333, 0.2375], ["C", 0.5, 0.3333, 0.2375], ["C", 0.6667, 0.6667, 0.2375], ["C", 0.8333, 0.0, 0.2375], ["C", 0.6667, 0.1667, 0.2375], ["C", 0.8333, 0.5, 0.2375], ["C", 0.0, 0.8333, 0.2375], ["C", 0.0, 0.3333, 0.2375], ["H", 0.1667, 0.6667, 0.2612], ["H", 0.3333, 0.0, 0.2612], ["H", 0.1667, 0.1667, 0.2612], ["H", 0.3333, 0.5, 0.2612], ["H", 0.5, 0.8333, 0.2612], ["H", 0.5, 0.3333, 0.2612], ["H", 0.6667, 0.6667, 0.2612], ["H", 0.8333, 0.0, 0.2612], ["H", 0.6667, 0.1667, 0.2612], ["H", 0.8333, 0.5, 0.2612], ["H", 0.0, 0.8333, 0.2612], ["H", 0.0, 0.3333, 0.2612], ["O", 0.4455, 0.7011, 0.8237], ["Hf", 0.5562, 0.6261, 0.7279], ["Hf", 0.895, 0.7886, 0.6808], ["Hf", 0.155, 0.7941, 0.8797], ["O", 0.4125, 0.6743, 0.7564], ["O", 0.9182, 0.5856, 0.7761], ["O", 0.0393, 0.0807, 0.9019], ["O", 0.7404, 0.7291, 0.7592], ["O", 0.7767, 0.3884, 0.7185], ["O", 0.3334, 0.9358, 0.7926], ["Hf", 0.1784, 0.6645, 0.6711], ["Hf", 0.8271, 0.3598, 0.934], ["Y", 0.5444, 0.0734, 0.8782], ["O", 0.3382, 0.1769, 0.9637], ["O", 0.5285, 0.2563, 0.851], ["O", 0.0107, 0.0168, 0.9611], ["O", 0.5675, 0.4481, 0.7434], ["O", 0.3662, 0.4808, 0.7075], ["O", 0.659, 0.8269, 0.644], ["Hf", 0.7034, 0.5326, 0.7787], ["O", 0.8666, 0.528, 0.9072], ["O", 0.1037, 0.6677, 0.8425], ["O", 0.1958, 0.7699, 0.7467], ["O", 0.9012, 0.2819, 0.8065], ["O", 0.8357, 0.6696, 0.9645], ["Hf", 0.3076, 0.7779, 0.8211], ["O", 0.176, 0.5835, 0.7988], ["O", 0.9435, 0.1487, 0.7401], ["O", 0.0596, 0.0012, 0.7779], ["O", 0.3799, 0.1698, 0.7663], ["O", 0.8283, 0.1531, 0.6456], ["Hf", 0.8149, 0.1979, 0.7651], ["O", 0.3133, 0.6473, 0.6438], ["O", 0.4946, 0.5007, 0.964], ["O", 0.1558, 0.5541, 0.7097], ["Y", 0.8501, 0.0591, 0.9254], ["O", 0.994, 0.4953, 0.9627], ["O", 0.5965, 0.8396, 0.7178], ["Hf", 0.2087, 0.964, 0.7543], ["O", 0.0004, 0.4983, 0.6468], ["O", 0.621, 0.54, 0.9161], ["O", 0.7583, 0.0867, 0.8774], ["O", 0.0271, 0.9038, 0.7252], ["O", 0.8161, 0.1809, 0.9623], ["O", 0.0377, 0.8464, 0.9103], ["Y", 0.3956, 0.0464, 0.6734], ["Hf", 0.7919, 0.0814, 0.8326], ["Hf", 0.1322, 0.3581, 0.7257], ["O", 0.7461, 0.5616, 0.8228], ["O", 0.467, 0.2662, 0.6954], ["Hf", 0.3592, 0.3473, 0.6737], ["O", 0.3332, 0.2374, 0.9094], ["O", 0.1681, 0.3512, 0.9635], ["O", 0.5278, 0.5411, 0.7967], ["O", 0.8005, 0.0216, 0.7858], ["O", 0.8437, 0.9646, 0.6915], ["O", 0.4934, 0.9996, 0.9651], ["Hf", 0.8892, 0.9425, 0.75], ["O", 0.5928, 0.0656, 0.8264], ["Hf", 0.0074, 0.5819, 0.7345], ["O", 0.1704, 0.3123, 0.6448], ["Hf", 0.9366, 0.9221, 0.8691], ["Hf", 0.1699, 0.4873, 0.9322], ["O", 0.846, 0.4099, 0.8506], ["Y", 0.3375, 0.2976, 0.862], ["O", 0.1874, 0.8375, 0.6466], ["O", 0.7608, 0.8295, 0.9104], ["O", 0.5993, 0.0762, 0.7513], ["O", 0.8225, 0.6915, 0.8713], ["O", 0.1837, 0.8658, 0.9629], ["O", 0.2942, 0.1624, 0.8207], ["Hf", 0.4314, 0.862, 0.736], ["Hf", 0.9624, 0.5, 0.8147], ["O", 0.6636, 0.3428, 0.9646], ["Hf", 0.3476, 0.8509, 0.938], ["Hf", 0.7996, 0.3196, 0.6778], ["Hf", 0.7155, 0.4639, 0.8691], ["O", 0.9674, 0.2966, 0.6925], ["O", 0.631, 0.2819, 0.9083], ["Hf", 0.5416, 0.6901, 0.9286], ["O", 0.677, 0.3252, 0.6447], ["O", 0.3662, 0.0216, 0.7231], ["Hf", 0.545, 0.2428, 0.7348], ["O", 0.6549, 0.3122, 0.782], ["O", 0.9999, 0.9853, 0.645], ["O", 0.3508, 0.8795, 0.8596], ["O", 0.9909, 0.3987, 0.7517], ["O", 0.1638, 0.2142, 0.6988], ["O", 0.9778, 0.3278, 0.9155], ["O", 0.2464, 0.3797, 0.8265], ["Hf", 0.8384, 0.6916, 0.9217], ["O", 0.1856, 0.6758, 0.9131], ["O", 0.4892, 0.4871, 0.6442], ["Hf", 0.6208, 0.661, 0.8342], ["Hf", 0.1754, 0.0469, 0.9304], ["O", 0.2082, 0.3394, 0.7678], ["Hf", 0.9973, 0.147, 0.6707], ["Hf", 0.6323, 0.9345, 0.6763], ["O", 0.1071, 0.9241, 0.8554], ["Hf", 0.1383, 0.1869, 0.8042], ["O", 0.3304, 0.1708, 0.6443], ["O", 0.9996, 0.6737, 0.6946], ["O", 0.5302, 0.5058, 0.8625], ["O", 0.6396, 0.1232, 0.6911], ["O", 0.7554, 0.8737, 0.8411], ["O", 0.3316, 0.6688, 0.9628], ["Hf", 0.5033, 0.3449, 0.9365], ["O", 0.6545, 0.8228, 0.9635], ["O", 0.3845, 0.8318, 0.6915], ["O", 0.0006, 0.1073, 0.8386], ["O", 0.8442, 0.6768, 0.6441], ["Hf", 0.478, 0.1567, 0.8071], ["O", 0.7081, 0.6688, 0.6983], ["O", 0.3501, 0.5302, 0.9124], ["Hf", 0.3294, 0.5255, 0.7922], ["O", 0.3157, 0.9781, 0.9091], ["O", 0.515, 0.9853, 0.643], ["O", 0.5092, 0.8529, 0.9139]]}, "definitions": "The barrier for holes is the channel's valence edge less the insulator's, and that for electrons is the insulator's conduction edge less the channel's. By our own rule, the glass's valence edge passes over one filled level for every 20 anions, which in oxides usually puts it 0.2 to 0.7 eV under the highest, and with nitrogen can put it further. Its conduction edge passes over up to as many empty levels that are spread over fewer than ten atoms.", "run_times": ["r²SCAN and HSE06 on the channel's crystal (8 atoms): 8 s on 16 vCPUs (Intel Xeon).", "melt, quench and vibrations of the glass with PET-MAD, 6 runs (106 atoms): 2,317 to 2,906 s each on 4 vCPUs (AMD EPYC).", "r²SCAN relaxation of the glass in the DFT code, 6 runs (106 atoms): 122 to 735 s each on 16 vCPUs (AMD EPYC, Intel Xeon).", "levels of the glass in the DFT code, once with HSE06 and twice with dielectric-dependent PBE0, 6 runs (106 atoms): 489 to 1,132 s each on 16 vCPUs (AMD EPYC, Intel Xeon).", "melt and quench of the insulator on the channel with PET-MAD, 10 runs (286 atoms): 1,287 to 5,938 s each on 16 vCPUs (AMD EPYC).", "r²SCAN relaxation of the stack in the DFT code, 10 runs (382 atoms): 294 to 981 s each on 16 vCPUs (AMD EPYC, Intel Xeon)."]}